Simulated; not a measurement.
{"formula": "TlMgNpCl6", "space_group": "P-31c", "property": "electric field gradients and quadrupole couplings", "method": {"name": "r²SCAN+U (U = 1 eV on Np)", "program": "dft", "known_error": "In our tests on 74 crystals, none a known magnet or with a U, 83 quadrupole couplings lay typically 10% from the measured ones, but small ones can be far off, and in four salts with nearly degenerate d orbitals Fe's Mössbauer splittings were mostly 1.6 to 3 times too large."}, "notes": ["The gradients are for atoms at rest. Vzz is the tensor's principal value of largest size. A coupling is the size of eQVzz/h, for the isotope's tabulated quadrupole moment Q (Stone, IAEA, INDC(NDS)-0833, 2021).", "Spin–orbit coupling is left out, which can move the gradients at and beside Tl and Np. In our tests it moved some heavy elements' by next to nothing, and Bi's in Bi₂Se₃ by over half.", "We haven't compared a gradient at Tl with measurement, so the known error doesn't cover it.", "The gradients are those of the magnetic state, whose order, uneven filling of the orbitals or slight distortion can give a site a gradient or an asymmetry that the structure's symmetry forbids. Where it makes a site's atoms differ, the largest is given. An NQR line leaves out the hyperfine field of that order, which would split it.", "The remaining notes are on the crystal's structure and ground state.", "The ground state's moments on neptunium are the spins alone, without the orbital moments that spin–orbit coupling brings. The real moments on neptunium, and their order, may be quite different, or they may vanish.", "With spin–orbit coupling a gap in r²SCAN+U is usually too narrow, so it needn't be nearer the real one than the gap without.", "r²SCAN+U can choose the wrong magnetic order, or give one to a crystal that really has none."], "caution": "The crystal's structure or ground state is in some doubt; see the notes after the results.", "structure": {"cell": {"a": 6.953, "c": 13.541}, "sites": [["Tl", "2b", 0, 0, 0], ["Mg", "2c", "1/3", "2/3", 0.25], ["Np", "2d", "2/3", "1/3", 0.25], ["Cl", "12i", 0.0267, 0.3831, 0.1425]], "relaxed_in": "r²SCAN+U (U = 1 eV on Np)", "starting_structure": "a calculated one from the Alexandria database"}, "values": {"sites": {"Tl": {"Vzz_1e21_V_per_m2": -2.07, "asymmetry": 0.0}, "Mg": {"Vzz_1e21_V_per_m2": -0.041, "asymmetry": 0.0, "isotope": "25Mg", "quadrupole_coupling_size_MHz": 0.199, "highest_NQR_line_MHz": 0.06}, "Np": {"Vzz_1e21_V_per_m2": null}, "Cl": {"Vzz_1e21_V_per_m2": -4.36, "asymmetry": 0.38, "Vzz_axis": "at 88° to its shortest bond (to Mg)", "isotope": "35Cl", "quadrupole_coupling_size_MHz": 8.61, "highest_NQR_line_MHz": 4.41}}}, "ground_state": {"method": "r²SCAN+U", "program": "dft", "energy_above_hull_meV_per_atom": 55, "magnetic_order": "ferromagnetic", "kind_of_order_is_decided_in_this_method": false}, "notes_on_the_results": {"notes": ["In 10²¹ V/m², Vzz comes out as +18.0 (asymmetry 0.00) at Np. That isn't given as a value, since the f shell may be partly filled, and this calculation can't be relied on for which of its orbitals are filled.", "By Löwdin's projections, Cl's p orbital along the axis of Vzz holds 1.90 electrons, and the two across it 1.82 each on average. These counts move charge from anions to cations, so they compare only between sites with like neighbours, and to about 0.03 electron. In our tests an imbalance of under 0.2 electron followed the gradient poorly.", "The remaining notes are on the crystal's structure and ground state.", "The magnetic order is undecided, since the lowest states are too close to rank with confidence.", "The electrons with a U may settle in several states, and this is the lowest that a search found in this cell."]}, "run_times": {"this_property": ["r²SCAN+U single point with electric field gradients (18 atoms, 75 k-points, spin-polarised): 51 s on 16 vCPUs (Intel Xeon).", "r²SCAN+U single point (18 atoms, 75 k-points, spin-polarised): 36 s on 16 vCPUs (Intel Xeon).", "Together these used 23 vCPU-minutes."]}}